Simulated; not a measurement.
{"formula": "Ba2MgAg4Ga3", "space_group": "P-4m2", "property": "electric field gradients and quadrupole couplings", "method": {"name": "r²SCAN", "program": "dft", "known_error": "In our tests on 74 crystals, 83 quadrupole couplings of various elements lay typically 10% from the measured ones, and within 25% four times in five, though small ones can be far off."}, "notes": ["The gradients are for atoms at rest. Vzz is the tensor's principal value of largest size. A coupling is the size of eQVzz/h, for the isotope's tabulated quadrupole moment Q (Stone, IAEA, INDC(NDS)-0833, 2021). A site's number counts its element's sites in the structure's order."], "caution": "Some of these results are doubtful; see the notes after them.", "structure": {"cell": {"a": 4.659, "c": 11.078}, "sites": [["Ba", "2g", 0, 0.5, 0.2577], ["Mg", "1a", 0, 0, 0], ["Ag", "1c", 0.5, 0.5, 0.5], ["Ag", "1d", 0, 0, 0.5], ["Ag", "2g", 0, 0.5, 0.8653], ["Ga", "1b", 0.5, 0.5, 0], ["Ga", "2g", 0, 0.5, 0.6178]], "relaxed_in": "r²SCAN", "starting_structure": "a calculated one from the Alexandria database"}, "values": {"sites": {"Ba": {"Vzz_1e21_V_per_m2": -2.23, "asymmetry": 0.27, "isotope": "137Ba", "quadrupole_coupling_size_MHz": 12.7, "highest_NQR_line_MHz": 6.43}, "Mg": {"Vzz_1e21_V_per_m2": 0.9, "asymmetry": 0.0, "isotope": "25Mg", "quadrupole_coupling_size_MHz": 4.33, "highest_NQR_line_MHz": 1.3}, "Ag1": {"Vzz_1e21_V_per_m2": 5.44, "asymmetry": 0.0}, "Ag2": {"Vzz_1e21_V_per_m2": 4.0, "asymmetry": 0.0}, "Ag3": {"Vzz_1e21_V_per_m2": 8.24, "asymmetry": 0.06}, "Ga1": {"Vzz_1e21_V_per_m2": -1.74, "asymmetry": 0.0, "Vzz_axis": "along c", "isotope": "69Ga", "quadrupole_coupling_size_MHz": 7.19, "highest_NQR_line_MHz": 3.59}, "Ga2": {"Vzz_1e21_V_per_m2": 0.39, "asymmetry": 0.97, "isotope": "69Ga", "quadrupole_coupling_size_MHz": 1.6, "highest_NQR_line_MHz": 0.916}}}, "ground_state": {"method": "r²SCAN", "program": "dft", "energy_above_hull_meV_per_atom": 76, "magnetic_order": "none"}, "notes_on_the_results": {"notes": ["At Ga2, a coarser mesh of k-points changes the gradient by 17%.", "By Löwdin's projections, Ga1's p orbital along the axis of Vzz holds 0.87 electrons, and the two across it 0.93 each on average; Ga2's p orbital along the axis of Vzz holds 0.83 electrons, and the two across it 0.82 each on average. These counts move charge from anions to cations, so they compare only between sites with like neighbours, and to about 0.03 electron. In our tests an imbalance of under 0.2 electron followed the gradient poorly.", "At Ba, Mg, Ag1, Ag2 and Ag3, a coarser mesh of k-points may change the gradient by up to a quarter, or by 0.04 × 10²¹ V/m² where it is small.", "Where the asymmetry is near 1, Vzz's sign and axis say little."]}, "run_times": {"this_property": ["r²SCAN single point with electric field gradients (10 atoms, 1,620 k-points): 38 s on 16 vCPUs (AMD EPYC).", "r²SCAN single point with electric field gradients (10 atoms, 768 k-points): 60 s on 4 vCPUs (AMD EPYC).", "r²SCAN single point (10 atoms, 384 k-points): 47 s on 4 vCPUs (AMD EPYC).", "Together these used 17 vCPU-minutes."]}}